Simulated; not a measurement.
{"material": "amorphous Co₈₃Nb₁₂Ta₅", "nominal_atomic_percent": {"Co": 83.0, "Nb": 12.0, "Ta": 5.0}, "how_its_cells_were_made": "The learned potential PET-OMat-S 1.0 cooled 4 melts of about 100 atoms (starting temperature 1700 to 2000 K) at 14 to 47 K/ps, with its pressure corrected to DFT's, to 45% of their starting temperature, and then to 300 K in a few ps. VASP, in r²SCAN at one k-point, with collinear spin from a ferromagnetic start, then relaxed each glass's atoms and volume at 0 K. So fast a quench leaves more disorder than a real glass has, and the composition may really crystallise or unmix.", "cell": "Number 4 of 4. One cell's values scatter about the glass's.", "atoms_in_the_cell": {"Co": 83, "Nb": 12, "Ta": 5}, "structure": {"method": "A learned potential's quench, relaxed in r²SCAN by VASP.", "cubic_cell_side_angstrom": 10.635, "positions_angstrom": {"Co": [[2.27, 7.04, 0.07], [4.73, 6.9, 3.79], [0.28, 10.21, 7.33], [3.14, 8.07, 2.48], [10.31, 5.99, 0.74], [0.34, 3.84, 1.33], [6.71, 1.85, 0.79], [7.84, 5.92, 0.84], [7.83, 7.45, 6.66], [9.03, 6.57, 2.87], [5.07, 2.25, 2.73], [6.55, 4.01, 1.64], [8.38, 5.32, 5.04], [3.69, 10.6, 3.04], [7.15, 3.19, 6.17], [8.27, 1.19, 9.8], [3.98, 8.15, 9.61], [0.44, 6.56, 8.95], [4.69, 4.54, 3.16], [0.66, 7.62, 2.18], [4.13, 1.06, 0.73], [9.23, 2.97, 4.43], [1.42, 8.12, 6.33], [9.36, 8.85, 3.22], [5.89, 1.21, 4.75], [2.77, 4.64, 4.37], [0.88, 4.45, 7.95], [8.31, 1.11, 5.52], [8.25, 10.39, 1.43], [10.1, 7.33, 4.99], [6.53, 4.77, 9.87], [7.7, 1.78, 2.89], [9.79, 0.59, 3.57], [7.58, 5.18, 7.5], [2.38, 10.46, 6.49], [7.78, 3.12, 8.66], [2.59, 6.52, 8.17], [6.85, 3.59, 3.97], [1.91, 1.84, 0.02], [5.94, 8.93, 7.99], [4.86, 3.33, 5.25], [10.62, 9.9, 1.51], [8.74, 4.24, 2.54], [4.71, 10.28, 6.08], [5.44, 9.24, 3.87], [7.47, 7.7, 4.42], [1.74, 8.84, 8.6], [0.22, 1.2, 5.6], [0.3, 8.31, 10.32], [5.48, 7.89, 5.8], [9.37, 9.55, 5.59], [4.59, 3.58, 0.55], [3.34, 8.8, 4.86], [0.49, 0.3, 9.64], [6.97, 9.64, 5.87], [3.53, 2.84, 9.18], [5.65, 2.07, 9.47], [10.03, 8.18, 7.63], [4.1, 5.3, 9.55], [5.96, 5.46, 5.51], [9.22, 9.74, 9.93], [9.4, 1.18, 7.78], [2.27, 5.66, 2.03], [9.1, 8.08, 0.99], [7.62, 10.21, 3.78], [8.25, 9.76, 7.85], [4.16, 1.77, 7.04], [5.94, 0.14, 2.18], [9.73, 6.0, 7.03], [1.19, 5.83, 6.06], [1.1, 3.48, 5.67], [0.71, 2.52, 3.55], [6.08, 7.45, 10.27], [8.46, 3.54, 0.33], [3.67, 8.48, 7.27], [10.32, 2.74, 9.51], [5.55, 3.76, 7.79], [6.79, 5.81, 3.15], [9.38, 4.92, 9.3], [3.52, 6.56, 5.86], [4.64, 9.09, 1.08], [1.95, 6.98, 4.12], [1.67, 0.82, 2.31]], "Nb": [[3.79, 0.06, 8.89], [2.27, 9.7, 0.59], [9.96, 1.68, 1.24], [8.22, 7.31, 9.27], [1.8, 4.48, 10.13], [6.55, 1.03, 7.48], [4.72, 6.19, 1.16], [6.4, 10.07, 10.16], [1.13, 9.66, 4.08], [5.45, 6.45, 7.91], [0.29, 5.04, 3.64], [3.25, 4.28, 6.99]], "Ta": [[2.84, 1.73, 4.87], [9.57, 3.46, 6.88], [6.89, 8.17, 1.96], [1.51, 1.94, 7.8], [2.64, 3.14, 2.15]]}}, "density": {"method": "The volume that VASP's r²SCAN gave after the learned potential's quench.", "known_error": "Against 31 measured amorphous metals it was 3% high on average, and its root-mean-square error in a change was 9%.", "g_per_cm3": 9.54}}